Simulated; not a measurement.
{"material": "amorphous Si₈₁Y₁₄Al₅ oxynitride with 19% N", "nominal_atomic_percent": {"Al": 1.82, "N": 12.07, "O": 51.43, "Si": 29.57, "Y": 5.11}, "how_its_cells_were_made": "The learned potential PET-MAD-S 1.6 cooled 6 melts of about 100 atoms (starting temperature 4100 to 4300 K) at 89 to 94 K/ps, with its pressure corrected to DFT's, to 45% of their starting temperature, and then to 300 K in a few ps. VASP, in r²SCAN+rVV10 without spin, then relaxed each glass's atoms and volume at 0 K. Springs kept the hot anions from pairing. So fast a quench leaves more disorder than a real glass has, and the composition may really crystallise or unmix.", "cell": "Number 3 of 6. One cell's values scatter about the glass's.", "atoms_in_the_cell": {"Al": 1, "N": 12, "O": 51, "Si": 30, "Y": 5}, "structure": {"method": "A learned potential's quench, last relaxed in r²SCAN+rVV10 by our DFT code.", "cubic_cell_side_angstrom": 10.904, "positions_angstrom": {"Al": [[5.46, 5.24, 1.09]], "N": [[10.69, 1.93, 7.08], [1.6, 4.2, 9.81], [10.85, 4.28, 1.46], [4.33, 5.54, 2.54], [3.95, 8.89, 8.69], [6.28, 6.75, 0.46], [8.5, 3.39, 2.52], [2.87, 7.65, 3.79], [10.76, 9.05, 0.17], [7.44, 5.59, 6.39], [2.4, 3.5, 2.66], [6.61, 1.21, 1.65]], "O": [[5.18, 6.51, 4.77], [6.86, 3.42, 8.54], [3.95, 4.42, 0.33], [5.91, 9.63, 0.5], [1.55, 9.76, 7.67], [8.21, 2.55, 10.84], [10.81, 0.17, 9.12], [8.53, 7.87, 10.51], [8.5, 5.24, 0.41], [10.74, 6.23, 10.49], [2.2, 10.32, 10.24], [1.62, 9.9, 4.26], [0.8, 0.57, 1.32], [0.65, 4.22, 6.54], [8.5, 7.56, 4.49], [6.71, 1.53, 6.2], [10.57, 8.17, 8.61], [6.04, 0.17, 4.0], [5.36, 2.66, 3.61], [8.32, 10.46, 0.21], [9.53, 10.21, 7.39], [5.44, 7.19, 7.27], [1.85, 6.57, 6.18], [0.78, 5.06, 4.11], [6.35, 1.01, 9.91], [6.68, 9.5, 7.9], [1.95, 5.79, 1.09], [8.52, 1.23, 4.19], [0.12, 7.95, 3.35], [9.23, 4.15, 7.8], [9.28, 6.06, 2.7], [10.13, 6.2, 5.93], [5.32, 8.08, 2.59], [9.27, 3.52, 5.23], [1.84, 7.71, 9.81], [3.97, 7.91, 0.34], [5.06, 4.54, 6.41], [8.41, 1.35, 8.52], [1.96, 9.22, 1.74], [3.76, 6.08, 9.29], [3.93, 0.7, 2.49], [3.3, 0.77, 8.19], [8.51, 7.93, 7.0], [6.32, 3.82, 1.05], [3.19, 2.61, 6.0], [7.59, 5.89, 9.05], [7.8, 10.09, 5.56], [3.85, 3.48, 8.7], [10.9, 2.54, 3.54], [4.57, 9.44, 6.2], [8.82, 8.66, 2.11]], "Si": [[0.02, 9.67, 8.26], [3.44, 7.6, 9.76], [4.36, 7.04, 3.41], [9.45, 7.59, 3.17], [9.84, 0.93, 8.04], [7.73, 6.46, 10.57], [7.74, 4.77, 7.92], [7.22, 0.61, 5.0], [9.09, 9.07, 0.56], [8.01, 9.43, 6.97], [8.63, 6.76, 5.89], [5.39, 1.19, 2.92], [7.44, 2.17, 9.49], [1.64, 8.61, 3.2], [3.24, 4.57, 9.71], [9.24, 2.63, 3.86], [3.05, 4.78, 1.73], [5.22, 8.79, 7.5], [0.27, 7.7, 10.07], [5.44, 8.15, 0.97], [0.78, 3.91, 2.93], [10.1, 3.42, 6.62], [6.77, 0.09, 0.36], [2.86, 10.26, 8.76], [0.71, 5.62, 5.65], [0.81, 5.02, 0.15], [7.38, 2.71, 1.39], [1.18, 10.1, 0.61], [9.25, 4.77, 1.75], [5.75, 5.98, 6.22]], "Y": [[4.03, 3.98, 4.48], [2.65, 8.59, 5.84], [1.92, 2.66, 7.81], [1.94, 0.96, 3.05], [5.0, 2.31, 7.22]]}}, "density": {"method": "The volume that VASP's r²SCAN+rVV10 gave after the learned potential's quench.", "known_error": "It was 4% from the measured density (root mean square) in 45 oxide glasses and dense films.", "g_per_cm3": 2.94}, "thermal_conductivity": {"method": "Calculated by the harmonic theory of Allen and Feldman, in r²SCAN+rVV10 without spin, by our plane-wave PAW DFT code. That relaxed the cell's atoms again at its volume, to 0.003 eV/Å, and found its force constants by perturbation theory, at 500 eV and Γ. They were interpolated to 4×4×4 wavevectors, with the long-ranged forces of the Born charges. A mode's diffusivity sums its couplings to the others by the heat flux, and we gave that sum's delta function a Gaussian's standard deviation of 1.5 meV, which is four spacings of the lower half of the modes. The modes have Bose–Einstein statistics, and the structure is frozen at every temperature. Anharmonicity, the long free paths of sound waves, any electrons' heat and a film's interfaces are left out.", "known_error": "It usually reads low, and it failed its check on films. For about 55 bulk oxide glasses at room temperature, it gave a median 0.8 of the measured value, and 0.65 to 1.1 for eight in ten. About a quarter of those were measured as diffusivities, which we multiplied by our own heat capacities. For 19 oxide and nitride films the median was 0.8 too, but that range was 0.5 to 1.6, and it predicted the changes between one laboratory's films no better than assuming none. In–Zn and In–Ga–Zn oxides read 0.45 to 0.75, and no oxide of Hf or Zr could be checked. Other temperatures are nearly unchecked, and the cold values can be much lower still, as Si₃N₄'s was at 100 K.", "at_300_k_w_per_m_k": 0.857, "along_x_y_and_z_at_300_k_w_per_m_k": [0.931, 0.829, 0.81], "by_temperature_w_per_m_k": {"100 K": 0.391, "150 K": 0.564, "200 K": 0.691, "250 K": 0.785, "300 K": 0.857, "400 K": 0.955, "500 K": 1.02, "600 K": 1.06}}, "dielectric_response": {"method": "Perturbation theory in r²SCAN+rVV10 by our DFT code, on a shifted 2×2×2 mesh, with the ions' part from the harmonic modes at Γ. One soft mode can dominate that part in a cell.", "known_error": "These weren't themselves checked against measurements. In 356 oxide cells both constants were a median 2% above those of a method in VASP, whose static constant erred by about 25% against measured oxides. That one was 1.6 to 1.8 times too high for five of nine films with much La or Zr, and only 0.4 to 0.6 of the four highest measured constants, those of Nb₂O₅, SrTa₂O₆, LaLuO₃ and a bismuth borate.", "electronic_dielectric_constant": 2.78, "static_dielectric_constant": 6.85, "mean_born_charges_e": {"Al": 2.58, "N": -2.12, "O": -1.81, "Si": 3.26, "Y": 3.52}}, "run_times": ["r²SCAN+rVV10 relaxation, perturbation theory with a field and Allen–Feldman sums in our DFT code (99 atoms): 445 s on 16 vCPUs (AMD EPYC)."]}